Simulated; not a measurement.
{"formula": "NiF2", "space_group": "P4_2/mnm", "property": "the elastic constants, and the bulk, shear and Young's moduli, in HSE06+D3", "method": {"name": "small strains in HSE06, starting from the crystal as relaxed in HSE06+D3", "program": "dft", "run_in": "HSE06+D3", "as_run": ["The DFT code strained the relaxed crystal in HSE06+D3. Its stresses aren't corrected for its coarse k-mesh, since r²SCAN may not hold this insulator's state."], "in_general": "The crystal is relaxed in HSE06, with D3 dispersion if its ground state is in HSE06+D3 or has layers, chains or molecules, and strained slightly along each independent direction, in its magnetic order. Each cell's atoms are relaxed on a coarse k-mesh, and r²SCAN's change of stress on a fine one corrects for that, except in magnetic, correlated or nearly gapless insulators. The moduli are Hill's means at 0 K. The DFT code relaxes the crystal and each strained cell's atoms, and gives the stresses. Our own scripts combine them and fit the constants."}, "notes": ["The DFT code strained the relaxed crystal in HSE06+D3. Its stresses aren't corrected for its coarse k-mesh, since r²SCAN may not hold this insulator's state."], "caution": "Some of these results are doubtful; see the notes after them.", "values": {"bulk_modulus_in_HSE06+D3_in_GPa": 124, "shear_modulus_in_HSE06+D3_in_GPa": 45, "Young's_modulus_in_HSE06+D3_in_GPa": 120}, "structure": {"cell": {"a": 4.648, "c": 3.072}, "sites": [["Ni", "2a", 0, 0, 0], ["F", "4f", 0.3033, 0.3033, 0]], "relaxed_in": "HSE06+D3", "starting_structure": "a measured one from the Crystallography Open Database"}, "notes_on_the_results": {"notes": ["Elastic constants in GPa (atoms relaxed under strains of about 1%, x along a and y in the plane of a and b): C₁₁ = 147, C₁₂ = 116, C₁₃ = 94.4, C₃₃ = 225, C₄₄ = 45.6, C₆₆ = 104.", "A polycrystal, by Hill's mean: bulk modulus 124 GPa, shear modulus 45.0 GPa, Young's modulus 120 GPa, Poisson's ratio 0.34. The crystal is so anisotropic that the mean is only a rough guide, since Reuss's and Voigt's bounds put the shear modulus between 36.7 and 53.3 GPa."], "on_the_method": {"caveats": ["D3's coefficients change steeply with this crystal's size, which may have given it a false cell, energy, modulus or magnetic order."]}}, "run_times": {"this_calculation": ["HSE06+D3 relaxation in a fixed cell for the elastic constants, 5 runs (6 atoms, 54 k-points, spin-polarised): from 44 s (5 steps) to 2.8 min (6 steps) on 16 vCPUs (Intel Xeon), summing to 7.6 min."]}}